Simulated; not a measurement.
{"formula": "LaCoNi2", "space_group": "R3m", "property": "orbital make-up of the electronic states", "method": {"name": "r²SCAN, with Löwdin's projections of the states", "program": "our DFT code", "known_error": "In our tests on 61 crystals, our DFT code and VASP agreed within 0.05 eV on a centre and 1 point on a share nine times in ten, but another choice of orbitals often changes a share by 10 to 60% of itself, and typically moves a centre by 0.1 eV, or by 0.3 for an early metal's d and 0.7 for a metal's p."}, "notes": ["Our DFT code projects the states on free atoms' orbitals, made orthogonal by Löwdin's method, and our own script averages over energy, so counts and shares are approximate.", "A shell's centre is the mean energy of the middle 80% of its filled states, over all its element's atoms, and its marks are the means around their 10% and 90% points. Its count includes its share of the bonds, so a formally empty shell has one too.", "Energies are from the Fermi level, and states are counted down to −12 eV, or −17 for La 5d. A shell may have gaps between its marks, so its centre is a mean and needn't be a level. Weight in a distant band can pull a mark far out, and the centre too.", "Densities of states are of both spins, and are converged to about 5%, except beside narrow peaks and in dips. Those at the Fermi level are averaged over about 0.1 eV, so beside a steep edge they take in its tail.", "The rest of the states lies in shells that aren't named, such as most elements' outer s, or in no orbital, as between the atoms. Most metals' empty p shells aren't projected on, so their neighbours' counts and shares take in part of that weight.", "The d shell of La is wide enough to take in part of the neighbours' states, so its weight in the filled states and at the Fermi level can be too high.", "The f shell of La is empty in the free atom, so its count is mixed in from other states, and its weight in the filled states and at the Fermi level depends much on the projection.", "The remaining notes are on the crystal's structure and ground state.", "r²SCAN puts the magnetic metals Cr, Fe and Co too low in energy beside many of their compounds, so one that has been made can seem unstable, most of all where that element is among its competing phases.", "r²SCAN can give a metal moments that are too large, or that the real one lacks, and can choose the wrong order."], "caution": "The crystal's structure or ground state is in some doubt; see the notes after the results.", "structure": {"cell": {"a": 4.084, "c": 14.601}, "sites": [["La", "3a", 0, 0, 0], ["Co", "3a", 0, 0, 0.1842], ["Ni", "3a", 0, 0, 0.5055], ["Ni", "3a", 0, 0, 0.8112]], "relaxed_in": "r²SCAN", "starting_structure": "a calculated one from the Alexandria database"}, "values": {"filled_shells": {"La 5d": {"electrons_per_atom": 2.3, "centre_eV": -2.52, "lower_mark_eV": -4.8, "upper_mark_eV": -0.5}, "La 4f": {"electrons_per_atom": 0.2, "centre_eV": -1.87, "lower_mark_eV": -3.7, "upper_mark_eV": -0.4}, "Co 3d": {"electrons_per_atom": 7.7, "centre_eV": -2.67, "lower_mark_eV": -4.2, "upper_mark_eV": -0.9}, "Ni 3d": {"electrons_per_atom": 8.8, "centre_eV": -2.06, "lower_mark_eV": -3.6, "upper_mark_eV": -0.8}}, "states_at_the_fermi_level_per_eV_per_atom": 0.55, "mean_states_per_eV_per_atom_in_ranges_from_the_fermi_level": {"−1.5 to 0 eV": 1.34, "−0.3 to 0 eV": 0.92, "0 to 0.3 eV": 1.07, "0 to 1.5 eV": 0.97}, "shares_at_the_fermi_level_percent": {"Ni 3d": 38, "Co 3d": 22, "La 5d": 22, "La 4f": 2, "the rest": 16}, "states_at_the_fermi_level_per_eV_per_atom_of_its_element": {"La 5d": 0.48, "La 4f": 0.034, "Co 3d": 0.48, "Ni 3d": 0.42}}, "ground_state": {"method": "r²SCAN", "program": "our DFT code", "energy_above_hull_meV_per_atom": 96, "magnetic_order": "ferromagnetic", "kind_of_order_is_decided_in_this_method": false}, "notes_on_the_results": {"notes": ["Within 1.5 eV of the Fermi level the density of states, per eV and atom and averaged over about 0.1 eV, is highest (2.46) at the lower end of that range. Within 1.5 eV of the Fermi level it is lowest (0.54) at +0.05 eV.", "The remaining notes are on the crystal's structure and ground state.", "The magnetic order is undecided, since the lowest states are too close to rank with confidence."]}, "run_times": {"this_property": ["Our DFT code, r²SCAN single point with density of states (4 atoms, 10×10×10 k-mesh, 19×19×19 k-mesh for the density of states, spin-polarised): 84 s on 16 vCPUs (Intel Xeon)."]}}